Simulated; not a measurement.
{"step": "Pt(CH3)* → Pt* + CH3*", "face": "Pt(111)", "about": "Part of a network of reactions for the thermal atomic layer deposition of Pt on itself. The slab was cut from the crystal at rev-vdW-DF2's lattice (a = 3.954 Å), and is 6.8 Å thick, with its lowest 50% of atoms held. In rev-vdW-DF2's tests of this slab with Cl, CO and an adatom, a finer k-mesh than the energies' moved an energy of adsorption by up to 0.02 eV (1.5%), a wider cell (where the site was the same) by 0.03 eV (1.7%), and more held layers by 0.04 eV (2.7%), where the percentages are of those energies' mean size.", "method": "Plane-wave PAW DFT in our DFT code. rev-vdW-DF2 made the structures and vibrations, from starts that learned potentials proposed, and r²SCAN+rVV10, optB88-vdW and RPBE are single points on those structures. optB88-vdW is close kin to rev-vdW-DF2, so their agreement shows little, and RPBE has no dispersion, so it binds large fragments too weakly. A star marks what is adsorbed. Each fragment is alone in its cell on a clean face, where a film that grows is crowded and rough. Energies are electronic, with no zero-point energy unless they say so. The slab is Pt76, with its lowest 38 atoms held, in a cell of 1.29 nm² by 25 Å, with a dipole correction. Its k-mesh is 2×2 shifted for structures and 3×3 shifted for energies, which are extrapolated from a Gaussian smearing of 0.2 eV. Each energy had a search for lower electronic states. rev-vdW-DF2's also tested for a magnet, and the other methods have spin only where it found one. Wavenumbers are with the slab held still, so by the reduced mass the stretch of a bond to one of its atoms is too low, by up to about half where that atom is much the lighter. Reactants and products are each at their lowest found, and apart, from runs that aren't among those timed here. Atoms count as bonded within 1.22 times the sum of their covalent radii plus 0.1 Å, and hollows of different stacking aren't told apart.", "search": "The learned potential PET-MAD began 18 scans and 40 guesses with the bonds half made, and refined the lowest, which it also tried at 24 other places. Another learned potential climbed from 32 copies of the lowest tops. A second search began from a low pose of Pt(CH3)* that DFT had relaxed, and DFT also tried pulling that apart. DFT tried 4 of the lowest paths, and a lower one may exist. Moves between sites and conformers are taken to be faster than the step. One calculator jumped between all these structures, which is the likely cause of any warning on its trajectory's energy.", "known_errors": ["Against 15 barriers of small molecules on Ru, Rh, Ir and NiAl, derived from measurements (three are those of functionals that match molecular beams, one of them RPBE), the mean absolute error was 0.41 eV (46% of the mean size) in rev-vdW-DF2, 0.50 (55%) in r²SCAN+rVV10, 0.35 (39%) in optB88-vdW and 0.16 (18%) in RPBE. On average rev-vdW-DF2 put the 7 from the gas 0.56 eV (77%) too low, the 5 splittings on the surface 0.29 eV (31%) too low and the 3 recombinations 0.28 eV (22%) too high. In rev-vdW-DF2, 29 differences between them of over 0.2 eV (0.87 on average) were 58% off, and 86% had the right sign. So rev-vdW-DF2 missed our pass mark (0.2 eV and 25%, with differences under 50% off and 85% right in sign). RPBE met it. Trends between faces are barely tested. No measured case had a halogen, a precursor or a large ligand, or was on Mo or a silicide.", "In all 26 whole reactions that were checked against tabulated enthalpies (of metal halides, carbonyls and RuO₄), all four methods put the way from the gaseous precursor to the film too far uphill, by a mean 1.6 to 1.9 eV a molecule (47% to 57% of the mean size). Their spread doesn't show this error, and how it's shared among the steps is unknown.", "A random 162 steps were searched again on PET-MAD alone, about three times as hard and from another seed. In rev-vdW-DF2 its top was over 0.1 eV lower (about 14% of a typical barrier) in 24, and that much higher in 11. Only 10 of the lower ones were converged saddles that lead to the products, and those were at most 0.5 eV lower.", "As a test of the program alone, VASP made r²SCAN+rVV10 single points on the same structures for 1099 steps of smaller fragments without spin. Its barriers differed from our DFT code's by a mean 0.004 eV (0.6% of their mean size), and by at most 0.03."], "outcome": "On the lowest proposed path DFT found no saddle, and its start relaxed straight to the products. The top is no stationary point: DFT relaxed it with its reacting coordinates held where PET-MAD's path was highest, and with springs on any other bond within the adsorbate that was about to part.", "top_above_the_reactants_eV": {"RPBE": 0.86}, "reaction_energy_eV": {"rev-vdW-DF2": 0.22, "r²SCAN+rVV10": 0.2, "optB88-vdW": 0.18, "RPBE": 0.38, "range": "0.20 eV, 82% of their mean size (0.04 eV without RPBE)", "signs": "agree"}, "rates": {"about": "By transition-state theory, at kT/h over the highest in free energy of the top and the two sides, with no tunnelling, diffusion or count of equivalent paths. Where two fragments meet, a constant is per site, and is to be multiplied by both coverages. The adsorbate's atoms vibrate harmonically on a rigid slab, with imaginary modes and those under 50 cm⁻¹ raised to that, which understates the entropy of what is loosely bound.", "°C": [200, 300, 400], "forward": {"rev-vdW-DF2_zero_point_change_to_the_top_eV": -0.03, "rev-vdW-DF2_prefactor_over_the_top_at_300_°C_per_s": "1.2e+12", "log10_rate_constant_per_s": {"rev-vdW-DF2": [5.6, 6.8, 7.5], "r²SCAN+rVV10": [5.6, 6.8, 7.6], "optB88-vdW": [5.6, 6.8, 7.5], "RPBE": [3.3, 4.8, 5.9], "range": [2.3, 2.0, 1.7], "range_without_RPBE": [0.0, 0.0, 0.1]}}, "backward": {"rev-vdW-DF2_zero_point_change_to_the_top_eV": -0.06, "rev-vdW-DF2_prefactor_over_the_top_at_300_°C_per_s": "1.7e+12", "log10_rate_constant_per_s": {"rev-vdW-DF2": [8.4, 9.1, 9.5], "r²SCAN+rVV10": [8.1, 8.9, 9.4], "optB88-vdW": [8.0, 8.7, 9.2], "RPBE": [7.7, 8.5, 9.1], "range": [0.7, 0.6, 0.4], "range_without_RPBE": [0.4, 0.4, 0.3]}}}, "in_rev-vdW-DF2": {"apart": {"Pt(CH3)*": "Pt to 3 Pt", "Pt*": "Pt to 3 Pt", "CH3*": "C to 1 Pt"}, "along_the_path": {"top": {"eV_against_the_top_on_the_structures_mesh": 0.0, "parting_Pt1–C2_Å": 2.47, "bonded": "Pt to 3 Pt; C to 1 Pt"}, "after": {"eV_against_the_top_on_the_structures_mesh": -0.18, "parting_Pt1–C2_Å": 3.36, "bonded": "Pt to 3 Pt; C to 1 Pt"}}, "at_the_top": {"bonds_to_the_slab_Å": {"Pt1–Pt(s)": [2.54, 2.55, 2.68], "C2–Pt(s)": [2.08]}, "own_bonds_Å": {"Pt1–C2": 2.47, "C2–H3": 1.1, "C2–H4": 1.1, "Pt1–H5": 1.81, "C2–H5": 1.19}, "bader_charge_e": 0.03, "bader_charges_e": {"Pt1": 0.05, "C2": -0.13, "H3": 0.07, "H4": 0.06, "H5": -0.02}, "work_function_eV": {"clean": 5.95, "with_it": 5.43}, "d_band_centre_of_the_bonded_atoms_when_clean_eV": -2.18, "largest_move_of_a_slab_atom_Å": 0.25, "wavenumbers_cm-1": "54i 14i 94 96 137 164 463 709 835 1207 1287 1503 2078 2954 3049", "structure_Å": "Pt1 0.00 0.00 1.87; C2 -0.98 -2.23 2.31; H3 -0.36 -3.06 2.68; H4 -2.01 -2.26 2.68; H5 -0.54 -1.34 2.96; Pt(s) -1.60 0.36 -0.08; Pt(s) 1.34 -0.92 -0.08; Pt(s) 0.81 1.89 0.15; Pt(s) -1.08 -2.47 0.25"}}, "notes": ["Another path has a saddle in rev-vdW-DF2, at +0.10 eV from this top."], "run_times": ["a search for a fragment's poses with the learned potential PET-MAD (81 atoms): 172 s on 16 vCPUs (Intel Xeon).", "a search for a step's saddles with the learned potential PET-MAD, 2 runs (81 atoms): 1,118 to 1,976 s each on 16 vCPUs (AMD EPYC, Intel Xeon).", "rev-vdW-DF2 search for a saddle and its ends in our DFT code, with the learned potential PET-MAD choosing the steps, 4 runs (81 atoms): 830 to 5,785 s each on 16 vCPUs (AMD EPYC, Intel Xeon).", "rev-vdW-DF2 relaxation of a slab in our DFT code (76 atoms): 85 s on 16 vCPUs (Intel Xeon).", "rev-vdW-DF2 single point on a slab in our DFT code, with a search for lower electronic states, 3 runs (76 to 81 atoms): 26 to 1,338 s each on 16 vCPUs (AMD EPYC, Intel Xeon).", "r²SCAN+rVV10 single point on a slab in our DFT code, with a search for lower electronic states, 2 runs (76 to 81 atoms): 201 to 277 s each on 16 vCPUs (AMD EPYC).", "optB88-vdW single point on a slab in our DFT code, with a search for lower electronic states, 2 runs (76 to 81 atoms): 106 to 118 s each on 16 vCPUs (AMD EPYC).", "RPBE single point on a slab in our DFT code, with a search for lower electronic states, 2 runs (76 to 81 atoms): 88 to 236 s each on 16 vCPUs (Intel Xeon).", "searches for saddles and their ends with a learned potential, and not DFT (81 atoms): 21 s on one shared H100.", "rev-vdW-DF2 force constants of an adsorbate by finite differences in our DFT code (81 atoms): 673 s on 16 vCPUs (AMD EPYC)."]}